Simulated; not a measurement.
{"material": "amorphous SiO₂/largely crystalline HfO₂ with an oxide layer of 75% Ta and 25% Sc", "family": "dipole layers between amorphous silica and largely crystalline hafnia", "design": {"dopant": "Sc", "codopant": "Ta", "share": 75}, "added_cations_1e14_per_cm2": {"Sc": 1.81, "Ta": 5.44}, "method": "Learned potentials made this structure. NEP89 quenched the two films, and PET-MAD relaxed them, and then, with every mass set to 25 u, melted the middle of the stack at 5000 K, held it at 3200 K for 4.5 ps, cooled it to 1400 K in 9 ps and then to 100 K, and relaxed it. r²SCAN at 500 eV (PAW, Γ point, dipole correction) then relaxed it for up to 12 steps, towards 0.12 eV/Å. Atoms tagged 0 stayed where the potentials put them, and those tagged 2 moved as one body. The undoped stacks' and crystalline oxides' values were calculated beforehand in the DFT code, with the same PAW files. A threshold shift is the vacuum step of a blank, which is the same stack with a layer of HfO₂, less this stack's.", "check_against_measurements": "This method missed its check: for six elements, differences between mean shifts were 0.32 V off, where 0.25 was allowed and predicting no change gives 0.44. That supports a large change's direction, and not its size. The other quantities are unchecked. Measured with Sc alone, in other stacks: −0.05 V for a whole film of its oxide, with fixed charge taken out (Adachi et al., ECS Transactions 11(4), 157, 2007).", "limits": "There is no silicon channel, gate metal or fixed charge, and the layer was put at the interface by hand. The potentials have no explicit long-range electrostatics. PET-MAD's energies favour large dipoles more than r²SCAN's do, so it probably exaggerates differences between layers. The slab's free faces can set its gap. The melt's height is fixed by an assumed volume for each oxide, which the added thickness mostly repeats.", "note": "This is one small glass. Its step scatters from glass to glass by 0.6 to 1.2 V, depending on the layer, so only the mean of many is a prediction. A state's shares are as the DFT code divides it among the atoms, and another division would give other shares.", "zero_of_the_shifts": "The blank only adds HfO₂ to HfO₂, which should shift nothing, yet its vacuum step lies 0.26 ± 0.05 V from that of the stack with no layer, for an unknown cause. So the zero of these shifts is unsure by about that much, and those from the blank were mostly more negative than the measured ones. This layer's mean shift is negative from the blank and positive from the stack with no layer, so the calculation doesn't show which way it moves a threshold.", "threshold_shift_of_all_cells_V": {"mean": -0.075, "standard_error": 0.071, "cells": 124, "mean_from_the_stack_with_no_layer": 0.193}, "r2SCAN": {"vacuum_step_hafnia_less_silica_eV": -1.032, "slab_gap_eV": 3.78, "highest_filled_state_shares": {"O": 0.95, "Si": 0.0, "Hf": 0.04, "Ta": 0.0, "Sc": 0.0}, "lowest_empty_state_shares": {"O": 0.34, "Si": 0.01, "Hf": 0.01, "Ta": 0.64, "Sc": 0.0}, "threshold_shift_V": -0.587, "largest_force_left_eV_per_angstrom": 0.07, "dopants": {"Sc": {"effective_coordination_number": 4.87, "oxygen_bond_angstrom": 2.055, "share_of_its_oxygens_on_Si": 0.1, "share_of_its_oxygens_on_Hf": 0.7}, "Ta": {"effective_coordination_number": 4.69, "oxygen_bond_angstrom": 1.908, "share_of_its_oxygens_on_Si": 0.24, "share_of_its_oxygens_on_Hf": 0.52}}, "Si_O_Si_bridges": 44, "oxygens_on_one_Si": 8, "O_O_bonds": 0}, "structure_from_the_learned_potentials": {"cell_angstrom": [10.5, 10.5, 30.0], "elements": "O O O O O O Si Si O Si Si O Si Si O O O Si O O O O O Si O Si O O O O O O Si O O Si Si Si O Si O O O O Si O O O Si O O Si Si Si O Si O O O Si O Si O O O Si O O O Si O O O Hf O Hf O O Hf O O O O O Hf Hf O O O O O O Hf O Hf O O O O Hf O O O O O O Hf Hf Hf Hf O O Hf O O O Hf Hf O O O Hf O O O Hf Hf Hf O Hf O O O Hf Hf O O Hf O O O O O Hf O O Ta O O Sc O O O Ta O Ta O O O O O O Ta O Ta Sc O O O Ta", "tags": "01001011010111000000111110000110010111011001010100001110001000111111111121122112221212221211211211112221111212112222212221212222212112111211211111111111111111111111111111", "positions_angstrom": [[6.141, 8.973, 7.608], [0.503, 3.704, 13.279], [9.391, 1.949, 9.368], [10.166, 5.298, 6.562], [1.028, 7.794, 10.166], [6.963, 2.756, 8.721], [8.333, 3.206, 9.491], [1.023, 9.871, 13.199], [1.742, 6.793, 5.79], [4.916, 8.731, 10.641], [8.683, 5.002, 7.168], [8.829, 0.329, 11.417], [7.5, 3.203, 12.547], [8.007, 5.924, 14.051], [5.403, 3.307, 6.763], [3.148, 7.397, 7.967], [1.824, 9.548, 8.291], [3.17, 6.574, 6.562], [3.683, 3.306, 8.741], [4.172, 9.455, 9.357], [6.703, 8.45, 16.936], [8.479, 2.142, 13.26], [9.076, 7.472, 10.96], [3.513, 3.334, 10.388], [4.462, 7.141, 10.588], [0.199, 6.823, 6.312], [8.494, 9.266, 6.884], [4.538, 7.1, 5.834], [6.724, 8.22, 5.313], [3.699, 1.784, 10.864], [4.614, 6.33, 15.75], [7.877, 6.436, 6.947], [0.592, 8.653, 8.878], [2.123, 3.87, 11.087], [10.077, 9.801, 9.362], [9.033, 0.41, 9.834], [0.142, 7.391, 11.455], [5.098, 2.269, 13.869], [7.638, 0.006, 9.122], [7.514, 7.331, 11.393], [7.552, 0.58, 16.63], [3.407, 5.007, 6.814], [8.854, 4.558, 8.742], [0.592, 5.904, 11.878], [5.357, 8.448, 6.251], [7.353, 6.404, 15.426], [4.016, 9.436, 6.593], [3.87, 1.302, 13.413], [8.147, 7.855, 6.102], [7.968, 3.675, 6.483], [6.979, 1.038, 6.775], [7.304, 10.127, 7.596], [3.486, 0.606, 11.968], [5.282, 5.756, 10.228], [5.996, 2.578, 12.569], [4.506, 4.257, 7.729], [0.11, 7.644, 7.714], [5.345, 5.358, 8.643], [6.541, 8.575, 10.934], [3.329, 9.028, 8.042], [9.567, 7.525, 5.334], [6.842, 2.643, 7.111], [7.997, 3.476, 11.042], [10.29, 0.322, 13.595], [4.405, 9.768, 11.797], [8.794, 0.559, 13.02], [4.609, 4.444, 10.921], [1.892, 9.697, 14.554], [6.803, 6.017, 10.736], [1.489, 4.65, 12.381], [0.462, 8.449, 12.646], [1.946, 0.115, 12.074], [10.34, 3.505, 24.685], [3.239, 9.224, 19.266], [10.381, 7.748, 20.669], [10.338, 10.196, 23.16], [5.089, 9.077, 22.873], [6.886, 5.211, 21.03], [5.091, 6.385, 20.561], [5.088, 6.355, 22.673], [5.089, 3.826, 22.863], [6.837, 3.506, 24.683], [3.385, 10.447, 21.021], [8.588, 9.081, 22.867], [5.175, 1.201, 20.46], [6.839, 4.944, 23.153], [10.341, 6.312, 24.625], [10.336, 1.062, 24.637], [5.022, 4.721, 19.451], [1.588, 9.076, 22.868], [10.411, 5.21, 21.021], [1.436, 5.367, 18.944], [1.588, 7.603, 24.257], [10.238, 7.94, 17.143], [5.074, 2.73, 16.72], [8.59, 3.831, 22.871], [5.625, 2.287, 18.558], [8.566, 7.97, 19.031], [8.588, 5.15, 19.178], [6.814, 8.965, 19.1], [5.096, 1.105, 22.676], [8.589, 6.358, 22.671], [3.336, 8.752, 24.687], [6.873, 10.41, 20.963], [3.162, 5.201, 21.009], [6.441, 4.649, 17.279], [6.866, 3.954, 19.3], [1.589, 2.357, 24.262], [8.576, 6.646, 20.578], [5.088, 7.605, 24.26], [1.593, 7.817, 18.815], [1.427, 2.766, 18.983], [10.341, 4.942, 23.154], [3.339, 6.309, 24.629], [1.593, 6.353, 22.671], [10.337, 8.753, 24.684], [3.339, 10.19, 23.159], [10.292, 9.165, 18.988], [6.838, 6.312, 24.628], [6.839, 8.754, 24.686], [8.59, 1.11, 22.676], [1.59, 1.37, 20.532], [1.591, 3.824, 22.867], [2.045, 6.458, 15.902], [3.34, 3.503, 24.684], [3.34, 4.942, 23.154], [8.588, 7.608, 24.255], [5.09, 2.358, 24.258], [3.341, 1.061, 24.628], [8.593, 1.241, 20.605], [1.585, 1.104, 22.679], [6.735, 7.72, 20.728], [10.438, 0.078, 17.305], [6.839, 10.196, 23.161], [10.324, 3.959, 19.386], [10.263, 10.45, 20.939], [5.486, 7.186, 18.63], [8.589, 2.358, 24.262], [6.902, 2.464, 20.709], [3.472, 2.37, 20.443], [6.843, 1.063, 24.636], [8.765, 2.599, 18.7], [10.248, 2.509, 20.818], [1.596, 6.626, 20.609], [3.442, 7.691, 20.561], [3.673, 4.128, 17.095], [9.078, 1.265, 17.273], [7.421, 4.534, 13.451], [9.548, 5.581, 14.425], [3.148, 3.959, 19.239], [1.729, 3.794, 15.538], [2.657, 5.17, 13.435], [1.604, 10.365, 19.205], [6.087, 6.537, 16.826], [3.254, 9.039, 17.217], [3.214, 4.988, 15.276], [5.072, 10.133, 19.072], [10.358, 4.976, 16.939], [7.637, 7.1, 13.0], [8.502, 10.497, 18.95], [5.921, 1.64, 15.107], [7.759, 10.088, 13.735], [3.312, 10.11, 15.751], [9.551, 2.541, 15.866], [10.432, 4.01, 15.128], [6.697, 9.873, 15.338], [3.657, 1.301, 16.497], [4.547, 3.614, 14.66], [4.799, 9.503, 14.924], [0.883, 6.568, 17.331]]}, "structure_after_r2SCAN": {"cell_angstrom": [10.5, 10.5, 30.0], "elements": "O O O O O O Si Si O Si Si O Si Si O O O Si O O O O O Si O Si O O O O O O Si O O Si Si Si O Si O O O O Si O O O Si O O Si Si Si O Si O O O Si O Si O O O Si O O O Si O O O Hf O Hf O O Hf O O O O O Hf Hf O O O O O O Hf O Hf O O O O Hf O O O O O O Hf Hf Hf Hf O O Hf O O O Hf Hf O O O Hf O O O Hf Hf Hf O Hf O O O Hf Hf O O Hf O O O O O Hf O O Ta O O Sc O O O Ta O Ta O O O O O O Ta O Ta Sc O O O Ta", "tags": "01001011010111000000111110000110010111011001010100001110001000111111111121122112221212221211211211112221111212112222212221212222212112111211211111111111111111111111111111", "positions_angstrom": [[6.141, 8.973, 7.608], [0.432, 3.602, 13.154], [9.391, 1.949, 9.368], [10.166, 5.298, 6.562], [1.031, 7.772, 10.148], [6.963, 2.756, 8.721], [8.334, 3.203, 9.486], [0.979, 9.819, 13.112], [1.742, 6.793, 5.79], [4.917, 8.707, 10.628], [8.683, 5.002, 7.168], [8.784, 0.326, 11.402], [7.436, 3.161, 12.505], [7.96, 5.842, 13.995], [5.403, 3.307, 6.763], [3.148, 7.397, 7.967], [1.824, 9.548, 8.291], [3.17, 6.574, 6.562], [3.683, 3.306, 8.741], [4.172, 9.455, 9.357], [6.601, 8.325, 16.882], [8.443, 2.14, 13.25], [9.054, 7.427, 10.86], [3.482, 3.31, 10.37], [4.445, 7.124, 10.58], [0.199, 6.823, 6.312], [8.494, 9.266, 6.884], [4.538, 7.1, 5.834], [6.724, 8.22, 5.313], [3.651, 1.748, 10.818], [4.548, 6.18, 15.666], [7.877, 6.436, 6.947], [0.592, 8.653, 8.878], [2.068, 3.838, 11.004], [10.077, 9.801, 9.362], [9.031, 0.41, 9.832], [0.102, 7.347, 11.399], [5.046, 2.173, 13.774], [7.638, 0.006, 9.122], [7.512, 7.291, 11.351], [7.386, 0.486, 16.591], [3.407, 5.007, 6.814], [8.854, 4.558, 8.742], [0.531, 5.858, 11.827], [5.357, 8.448, 6.251], [7.296, 6.346, 15.356], [4.016, 9.436, 6.593], [3.786, 1.24, 13.346], [8.147, 7.855, 6.102], [7.968, 3.675, 6.483], [6.979, 1.038, 6.775], [7.304, 10.127, 7.596], [3.439, 0.55, 11.899], [5.255, 5.732, 10.231], [5.958, 2.474, 12.48], [4.506, 4.257, 7.729], [0.11, 7.644, 7.714], [5.345, 5.358, 8.643], [6.54, 8.541, 10.909], [3.329, 9.028, 8.042], [9.567, 7.525, 5.334], [6.842, 2.643, 7.111], [7.985, 3.47, 11.03], [10.31, 0.346, 13.513], [4.407, 9.744, 11.776], [8.79, 0.557, 13.002], [4.57, 4.424, 10.921], [1.85, 9.596, 14.452], [6.775, 5.978, 10.733], [1.416, 4.584, 12.307], [0.361, 8.413, 12.592], [1.912, 0.013, 11.962], [10.235, 3.279, 24.574], [3.13, 9.021, 19.155], [10.289, 7.523, 20.548], [10.233, 9.969, 23.049], [4.983, 8.851, 22.762], [6.789, 4.996, 20.918], [4.984, 6.188, 20.458], [4.982, 6.129, 22.562], [4.984, 3.599, 22.752], [6.731, 3.28, 24.572], [3.268, 10.238, 20.908], [8.483, 8.854, 22.756], [5.07, 1.002, 20.355], [6.733, 4.718, 23.042], [10.236, 6.085, 24.514], [10.231, 0.836, 24.526], [4.93, 4.534, 19.342], [1.482, 8.849, 22.757], [10.313, 4.989, 20.918], [1.329, 5.158, 18.837], [1.482, 7.377, 24.146], [10.096, 7.686, 17.058], [5.014, 2.572, 16.616], [8.484, 3.604, 22.76], [5.496, 2.111, 18.462], [8.448, 7.777, 18.954], [8.5, 4.95, 19.071], [6.712, 8.786, 19.033], [4.991, 0.878, 22.565], [8.483, 6.131, 22.56], [3.23, 8.525, 24.576], [6.774, 10.197, 20.85], [3.056, 4.98, 20.892], [6.36, 4.485, 17.174], [6.77, 3.76, 19.206], [1.483, 2.13, 24.151], [8.473, 6.435, 20.478], [4.982, 7.378, 24.149], [1.499, 7.612, 18.695], [1.336, 2.553, 18.893], [10.235, 4.716, 23.043], [3.234, 6.082, 24.518], [1.488, 6.126, 22.56], [10.231, 8.526, 24.573], [3.233, 9.963, 23.048], [10.181, 8.95, 18.873], [6.732, 6.086, 24.517], [6.733, 8.527, 24.575], [8.484, 0.884, 22.565], [1.496, 1.151, 20.43], [1.485, 3.597, 22.756], [1.957, 6.294, 15.819], [3.234, 3.276, 24.573], [3.234, 4.715, 23.043], [8.482, 7.381, 24.144], [4.985, 2.132, 24.147], [3.236, 0.834, 24.517], [8.498, 1.033, 20.505], [1.479, 0.877, 22.568], [6.624, 7.505, 20.642], [10.305, -0.18, 17.186], [6.733, 9.969, 23.05], [10.232, 3.742, 19.29], [10.156, 10.227, 20.832], [5.379, 7.006, 18.535], [8.484, 2.131, 24.151], [6.804, 2.255, 20.595], [3.373, 2.164, 20.348], [6.738, 0.837, 24.525], [8.679, 2.394, 18.595], [10.148, 2.294, 20.719], [1.502, 6.413, 20.502], [3.339, 7.484, 20.451], [3.583, 3.962, 16.99], [8.984, 1.06, 17.176], [7.276, 4.495, 13.394], [9.475, 5.412, 14.367], [3.062, 3.746, 19.131], [1.662, 3.616, 15.397], [2.588, 5.074, 13.358], [1.496, 10.159, 19.095], [6.015, 6.381, 16.75], [3.169, 8.872, 17.104], [3.14, 4.841, 15.194], [4.962, 9.941, 18.981], [10.284, 4.733, 16.83], [7.684, 7.052, 12.952], [8.407, 10.299, 18.851], [5.862, 1.524, 14.999], [7.801, 10.062, 13.746], [3.26, 9.972, 15.662], [9.523, 2.308, 15.781], [10.351, 3.807, 15.024], [6.652, 9.72, 15.272], [3.594, 1.152, 16.415], [4.496, 3.51, 14.566], [4.753, 9.381, 14.833], [0.779, 6.351, 17.238]]}, "run_times": ["melt and quench of 2 cells with the learned potential PET-MAD, 64 runs (170 atoms): 2,195 to 5,505 s each on 4 vCPUs (AMD EPYC, Intel Xeon).", "r²SCAN relaxation, 126 runs (170 atoms): 146 to 971 s each on 16 vCPUs (AMD EPYC, Intel Xeon).", "HSE06 single point, 4 runs (170 atoms): 446 to 531 s each on 16 vCPUs (AMD EPYC)."]}